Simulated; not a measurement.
{"formula": "Cu5Sc5O13", "space_group": "P1", "property": "Bader charges", "method": {"name": "r²SCAN, with Bader's analysis of the density", "program": "our DFT code", "known_error": "In our tests on over 100 crystals, our DFT code's and VASP's mean charges of an element differed by 0.01 e in the median, and by about 0.3 e at most, in perchlorates, where our DFT code's match a calculation with all the electrons."}, "notes": ["Sites are numbered by element in the order of the structure's list, and are given only where an element's atoms differ by 0.05 e or more.", "A Bader charge is not an oxidation state: in a salt it's usually smaller, and in an alloy it also counts how the atoms share the space.", "Our own script averages the atoms' charges, and gives any maximum of the density on a bond between two like atoms of a non-metal or metalloid to those atoms.", "The remaining notes are on the crystal's structure and ground state.", "r²SCAN can choose the wrong magnetic order, or give one to a crystal that really has none."], "caution": "The crystal's structure or ground state is in some doubt; see the notes after the results.", "structure": {"cell": {"a": 5.748, "b": 5.948, "c": 8.702, "alpha": 71.32, "beta": 70.71, "gamma": 81.2}, "sites": [["Cu", "1a", 0, 0, 0], ["Cu", "1a", 0.16, 1.0007, 0.6283], ["Cu", "1a", 0.3537, 0.0085, 0.2411], ["Cu", "1a", 0.5577, 1, 0.8449], ["Cu", "1a", 0.7501, 0.0157, 0.4428], ["Sc", "1a", 0.0619, 0.5141, 0.3305], ["Sc", "1a", 0.2613, 0.4582, 0.9442], ["Sc", "1a", 0.4607, 0.5545, 0.524], ["Sc", "1a", 0.6643, 0.5118, 0.1282], ["Sc", "1a", 0.8616, 0.4602, 0.7379], ["O", "1a", 0.1625, 0.67, 0.7115], ["O", "1a", 0.1643, 0.3328, 0.5536], ["O", "1a", 0.2903, 0.0557, 0.0381], ["O", "1a", 0.3415, 0.3321, 0.1846], ["O", "1a", 0.3866, 0.6872, 0.2847], ["O", "1a", 0.4232, 0.9568, 0.446], ["O", "1a", 0.5272, 0.3358, 0.7482], ["O", "1a", 0.5726, 0.6648, 0.8963], ["O", "1a", 0.7424, 0.3426, 0.3713], ["O", "1a", 0.813, 0.6899, 0.4996], ["O", "1a", 0.8956, 0.0486, 0.8035], ["O", "1a", 0.9147, 0.3235, 0.979], ["O", "1a", 0.9911, 0.6703, 0.0928]], "relaxed_in": "r²SCAN", "starting_structure": "a calculated one from the Materials Project"}, "values": {"mean_charges_e": {"Cu": 1.11, "Sc": 2.11, "O": -1.24}, "charges_of_unlike_sites_e": {"Cu1": 1.14, "Cu2": 1.2, "Cu3": 1.19, "Cu4": 1.13, "Cu5": 0.9, "O1": -1.25, "O2": -1.25, "O3": -1.11, "O4": -1.26, "O5": -1.26, "O6": -1.05, "O7": -1.29, "O8": -1.32, "O9": -1.33, "O10": -1.32, "O11": -1.08, "O12": -1.3, "O13": -1.33}, "mean_basin_volumes_Å3": {"Cu": 11.9, "Sc": 8.5, "O": 12.6}}, "ground_state": {"method": "r²SCAN", "program": "our DFT code", "energy_above_hull_meV_per_atom": 59, "magnetic_order": "ferrimagnetic"}, "notes_on_the_results": {"notes": ["The remaining notes are on the crystal's structure and ground state.", "Without a U, the gap in r²SCAN of a compound with moments on an open d shell can be several times too narrow."]}, "run_times": {"this_property": ["Our DFT code, r²SCAN single point with Bader charges (23 atoms, 432 k-points, spin-polarised): 6.4 min on 16 vCPUs (AMD EPYC)."]}}